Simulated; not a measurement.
{"formula": "RbHSO4", "space_group": "Pc", "property": "point defect", "of": {"defect": "Na on Rb's site", "site": ["Rb", "2a", 0.5001, 0.1557, 0.7511]}, "method": {"name": "r²SCAN supercell at one k-point, searched from several starting structures in PBEsol, corrected for its size, and set against HSE06's band edges", "program": "VASP 6.6.1, with our DFT code for the band edges and the permittivity, and pydefect 0.10.1 for the correction"}, "notes": ["An electron that might trap itself beside it wasn't sought. Only the nearest neighbours are listed, so longer bonds may be left out.", "The remaining notes are on the crystal's structure and ground state.", "The gap in r²SCAN is typically 20 to 30% too narrow, by our tests."], "caution": "Some of these results are doubtful; see the notes after them.", "structure": {"cell": {"a": 14.347, "b": 4.585, "c": 14.774, "beta": 120.9}, "sites": [["Rb", "2a", 0, 0.0139, 0], ["Rb", "2a", 0.2508, 0.4184, 0.3296], ["Rb", "2a", 0.5001, 0.1557, 0.7511], ["Rb", "2a", 0.7466, 0.4088, 0.579], ["H", "2a", 0.0035, 0.4313, 0.3046], ["H", "2a", 0.246, 0.0214, 0.0222], ["H", "2a", 0.4974, 0.4032, 0.0653], ["H", "2a", 0.7553, 0.0144, 0.2772], ["S", "2a", 0.2527, 0.4548, 0.0855], ["S", "2a", 0.4991, 0.0201, 0.9874], ["S", "2a", 0.7475, 0.4455, 0.3338], ["S", "2a", 0.997, 0.0084, 0.743], ["O", "2a", 0.0398, 0.2364, 0.3313], ["O", "2a", 0.0908, 0.0946, 0.7362], ["O", "2a", 0.1567, 0.4726, 0.5906], ["O", "2a", 0.215, 0.2211, 0.9947], ["O", "2a", 0.2911, 0.2993, 0.5492], ["O", "2a", 0.3397, 0.3263, 0.1823], ["O", "2a", 0.4004, 0.0961, 0.8892], ["O", "2a", 0.4972, 0.1922, 0.0797], ["O", "2a", 0.5011, 0.2828, 0.5177], ["O", "2a", 0.5973, 0.1054, 0.9883], ["O", "2a", 0.6596, 0.3179, 0.3426], ["O", "2a", 0.7105, 0.3031, 0.7617], ["O", "2a", 0.7831, 0.2167, 0.2775], ["O", "2a", 0.8438, 0.4912, 0.9354], ["O", "2a", 0.9096, 0.1176, 0.146], ["O", "2a", 0.9586, 0.2433, 0.7838]], "relaxed_in": "r²SCAN", "starting_structure": "a calculated one from the Materials Project"}, "values": {"stable_charges": null, "transition_levels": null, "formation_energy_with_fermi_level_at_valence_band_top_eV": null, "formation_energy_with_fermi_level_in_mid_gap_eV": null}, "ground_state": {"method": "r²SCAN", "program": "our DFT code", "energy_above_hull_meV_per_atom": 0, "magnetic_order": "none"}, "notes_on_the_results": {"notes": ["Charges from +2 to −2 were calculated, in a supercell of 112 atoms whose images lie 9.2 Å apart. There, at one mean-value k-point, away from Γ, VASP relaxed 17 defect structures with PBEsol, and then, with r²SCAN, the best at each charge that the defect held. A relaxation stops, often at its first step in the second functional, once it is predicted to gain under 4 meV more in the first or 8 meV in the second, and that gain is counted. One that runs out of steps may have up to 50 meV left. The size correction (after Kumagai and Oba) uses a static permittivity of 4.5 to 5.7 by axis. Of three sites it is on the one that is lowest at a charge of 0, by 0.10 and 0.15 eV in PBEsol. Its other charges were started only there, and on another site its levels may differ. Of the four sites that Rb has, only three were calculated.", "The band edges are HSE06's, by our DFT code, 7.4 eV apart. Aligned by the mean electrostatic potential, HSE06's valence-band top lies 0.85 eV below r²SCAN's, and its conduction-band bottom 0.31 eV above r²SCAN's, whose gap is 6.22 eV with the supercell's settings. Unless it is said below, a deep level stays put while those edges move, so its depth changes by that edge's shift.", "The defect's levels aren't settled, since at a charge of +2 a run didn't finish or didn't settle.", "The study goes on without counting those runs of the defect, so none of the numbers below is settled. That leaves no calculated state at a charge of +2, though one there may be stable. It may lie far lower, so any formation energy below may be far too high, and any charge beyond those that were calculated is a guess. As the Fermi level rises through the gap, the defect's charge goes from +1 to 0. (+1/0) lies 1.46 eV above the valence-band top and 5.91 eV below the conduction-band bottom: its hole traps itself on a pair of O that were 2.42 Å apart. That comes from the closed shell's own orbital, counted from the band edge, which avoids the self-interaction that spreads such a carrier. This level moves with that edge, so HSE06's shift is no part of its depth. This study doesn't try the perfect crystal, which may trap a hole as deeply by itself.", "At a charge of 0, it has 6 O at 2.37 to 3.54 Å, 2 H at 3.03 to 3.49 Å and 1 S at 3.42 Å, where Rb had 10 O at 2.93 to 3.51 Å, 3 H at 3.39 to 3.57 Å and 1 S at 3.55 Å (of which 1 H is now 3.67 Å away and 4 O are now 3.28 to 3.95 Å away), and lies 0.8 Å off the site, and 2 O atoms have moved 0.7 to 0.8 Å off their sites. At a charge of +1 the defect has the trapped hole. It is shared by two O, which close from 2.42 to 2.21 Å and hold 46% of its orbital each. Another bond of 1.55 Å, between one H and one O, shortens by 0.46 Å.", "Formation energy, not settled: 0.27 eV with the Fermi level in mid-gap (−1.19 eV at the valence-band top and 0.27 eV at the conduction-band bottom), under the conditions of growth that favour the defect most, with chemical potentials, counted from the elements at 0 K, of −3.91 eV for Na and −4.25 eV for Rb, in equilibrium with solid NaHSO₄ from the Materials Project. Where the energy is below zero, the defect would form until it had moved the Fermi level.", "At a charge of +1 the defect can capture an electron from the conduction-band bottom, which frees 5.91 eV. Its luminescence isn't settled, since its levels aren't, so these numbers are only for information. The atoms then move, by 7.4 amu^½ Å in mass-weighted distance, and give 1.97 eV to phonons, so the emission peaks at 3.94 eV. Of that relaxation, 0.37 eV is the correction for the cell's size, mostly for the ions' polarisation beyond it. The motion and its forces are only those within the cell. By the forces that set off that motion, the phonons' mean energy is 82 meV, and so the Huang–Rhys factor is 24. That makes the band 0.95 eV wide at half its height in the cold, and 0.99 eV at 300 K. The two states' parabolas cross 2.0 eV up, which is the classical barrier to capture without light. Any error in HSE06's gap passes into these energies.", "At a charge of +2 at least one starting structure didn't settle, or rearranged the whole cell, and is left out."], "on_the_method": {"known_error": "This sort of defect wasn't checked systematically, but donors' levels deeper than 0.1 eV were 0.4 eV from measured ones on average, and anion vacancies' 0.6 eV; formation energies were 0.5 eV off for Schottky and Frenkel pairs, nearly all in halides, and a like calculation of neutral oxygen vacancies was 0.8 eV off."}}, "run_times": {"this_property": ["Our DFT code, r²SCAN single point (56 atoms, 15 k-points): 24 s on 16 vCPUs (Intel Xeon).", "Our DFT code, HSE06 single point (56 atoms, 12 k-points): 4.9 min on 32 vCPUs (Intel Xeon).", "Our DFT code, r²SCAN single point with band energies (56 atoms, 36 k-points, bands at 4 k-points): 26 s on 16 vCPUs (AMD EPYC).", "Our DFT code, r²SCAN DFPT Γ-point phonons, permittivity and Born charges with their ground state (56 atoms, 15 k-points, further k-points of its own for the field's response): 13 min on 16 vCPUs (Intel Xeon).", "pydefect, finite-size charge corrections, 15 runs: 2 to 4 s each on 4 vCPUs, summing to 37 s.", "Its runs, timed or not, include those on the perfect crystal, and any on an element, but not those behind its hull of competing phases."]}}